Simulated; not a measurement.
{"property": "capture of carriers at a defect's level", "host": "diamond", "formula": "C", "space_group": "Fd-3m", "defect": "B on a site of C next to O on a site of C", "symbol": "B_C–O_C", "level": "(0/-1)", "series": ["Capture at the levels of B_C–O_C in diamond", "Capture at the (0/-1) level of B_C in diamond, alone and with a neighbouring defect", "Capture at the (0/-1) level of O_C in diamond, alone and with a neighbouring defect"], "method": "Every value is calculated by DFT, and not measured, in our plane-wave PAW DFT code. Each is under its method's name: the screened hybrid HSE06; DD-r²SCAN, which is r²SCAN with a share of 1/ε∞ = 0.173 of unscreened exact exchange; the middle-range hybrid HISS; or plain r²SCAN, whose gap is too narrow. The cell has 216 sites, on r²SCAN's lattice, with a shifted 2×2×2 k-mesh and smooth cutoffs centred on 510 eV (HSE06 and HISS) and 540 eV (DD-r²SCAN and r²SCAN). Each charge's start came from a search of many sites, shapes and spins in r²SCAN and HSE06, on an earlier build. HSE06 relaxed those starts. To find two states that a downhill path joins, one charge's structure is then given the other charge and relaxed. Each method relaxed both states at those spins, and followed each along the line through the minima, with closed shells kept unpolarised. Lower electronic states were searched for at both minima's structures, and not at the other points. The points take a looser SCF tolerance than the default, which moved a test's energy by under 0.2 meV. Where the carrier leaves its orbital on the defect, the difference of the two curves is extended as a straight line. Levels have Kumagai and Oba's correction (Phys. Rev. B 89, 195205), and count from that method's own band edges. Cross-sections follow Alkauskas, Yan and Van de Walle (Phys. Rev. B 90, 075202), on each method's anharmonic curves. All take HSE06's electron–phonon coupling with the bands within 26 meV of the edge, uncorrected for the cell's charge, and a point charge's Sommerfeld factor at HSE06's harmonic mean mass. That analysis is by our own code. There is no spin–orbit coupling, dispersion term, vibrational entropy or narrowing of the gap by vibrations.", "lab_check": {"result": "This kind missed most of the marks that were set before it was compared with measurements. Only its levels passed. The figures are HSE06's, mostly for Si, Ge and GaN, and no gate oxide or silicon nitride was checked.", "levels": "Passed in HSE06 and DD-r²SCAN, and missed in the other two. 55 of 57 were found, and missed by 0.13 eV on average (10% of the gap), and by up to 0.67. DD-r²SCAN's missed by 0.13, HISS's by 0.18 and r²SCAN's by 0.28. Differences within a host missed by 0.14 eV, which is 90% of their mean size, though those over 0.2 eV had the right sign in 93% of pairs. The only three in oxides (Ga₂O₃ and ZnO) were all about 0.4 eV too shallow (34 to 71% of their depth). HSE06's gaps of GaN and AlN are 8% too narrow, and the other hybrids' 5 to 16% too wide. Oxides' gaps may be further off.", "relaxation_energies": "Missed. 20 were too large by 0.17 eV on average (53% of the measured mean), as an offset and not a factor, and the other hybrids' were larger still. In GaN about 0.07 eV of that comes from how the measured ones are defined. Changes within a host were good to 28%, and those over 0.1 eV had the right sign in 96% of pairs. Ten phonon energies were 37% too low, largely as they leave out the ions beyond the cell.", "light": "Missed. All 16 energies were too low, by 0.45 eV on average (17%; DD-r²SCAN's missed by 12% and HISS's by 11%) and by up to 1.3 in ZnO, though changes over 0.2 eV within a host all had the right sign. Ten widths in GaN were within 11% on average, but their order was unreliable.", "cross_sections": "Missed badly. 30 of 44 got a value. The 16 that release under three times their relaxation energy were off by a median factor of 10, and by up to 10⁵. The other 14 were off by a median factor of about 6,000, and by up to 10¹⁰ or more, nearly all too low, as were all 7 at attractive centres.", "barriers": "Missed. The cross-sections' own had a value for only 11, which missed by 0.02 eV on average, or as much as their size. Of the 16 classical barriers on the curves, 8 were under 0.1 eV, and the rest were 0.12 to 2.3 eV. So a high barrier or a small cross-section here doesn't show that the real capture is slow."}, "known_error": "A random sample, of 69 levels of 25 defects, was repeated in HSE06 in a cell about twice as large, at one k-point. In gaps over 2 eV the levels moved by 0.3% of the gap on average, the relaxation energies by 1.5% of their mean and the barriers by 5% of theirs. In narrower gaps those were 1.3%, 7% and 27%, the last mostly in a few cases. Cross-sections typically moved under twofold, but at worst by over 10⁵ (in Ge). By the later, fuller set of those repeats, about one in nine distances between the minima, and one in seven Huang–Rhys factors, moved by 10% or more. Searching 26 crossings in all coordinates changed their barriers by about 20% of their mean, and lowered 5 by over 0.1 eV. In a small cell, VASP's HSE06 repeated 172 sums of the two relaxation energies to 0.3% of their mean in the wider gaps, and to 0.5% in the narrower. In one more it ended in another electronic state, and was 55% higher. A barrier that rests on an extended curve is rough. Searching 61 defects again, with three times the random moves, found a lower state at 7 of their 183 stable charges (4%).", "definitions": "Q is the mass-weighted distance along the straight line from the higher charge's minimum (x = 0) to the lower's (x = 1). A charge's relaxation energy is its energy at the other's structure above its own minimum. Its phonon energy is from the cell's curvature along Q about that minimum, and its Huang–Rhys factor counts the phonons in its relaxation. A barrier on the curves is the least classical energy at which the two states meet, with the carrier at its band's edge. Tunnelling or a crossing off the line can make a real activation energy far lower, and a repulsive centre's field adds to it. Marcus's is (released − λ)²/4λ, for the mean relaxation energy λ, where the two are within twofold. A capture is inverted if it releases more than the final charge's relaxation energy. Light's energies are vertical ones, between the level and that band's edge. They're given where they lie in the gap and both charges keep the carrier on the defect, and don't show that it glows. A width is at half height, for a Gaussian. It takes one vibration along the line for all those in the cell, and so is narrower than they would give wherever soft and stiff ones both take part. A cross-section is for direct capture by many phonons alone, into one final structure, and is the coefficient over √(3kT/m), with the density-of-states mass. It leaves out capture through excited or hydrogen-like states, other vibrations, Auger capture and light, so a real one can be far larger. The carrier is taken to be in its band, though many oxides trap holes by themselves. A host's atom between the sites, with an empty site beside it, has sometimes just swung aside by about 1 Å, with its bonds whole. A small v is a vacancy.", "notes_with_values_in_HSE06_unless_they_name_another_method": ["Some of these results are doubtful; see the notes after them."], "band_gap_eV": {"HSE06": 5.3, "DD-r²SCAN": 5.59, "HISS": 6.02, "r²SCAN": 4.36}, "level_above_valence_band_eV": {"HSE06": 3.51, "DD-r²SCAN": 3.48, "HISS": 3.89, "r²SCAN": 2.83}, "distance_between_the_minima_u½Å": {"HSE06": 1.61, "DD-r²SCAN": 1.62, "HISS": 1.68, "r²SCAN": 1.56}, "longest_move_of_an_atom_Å": {"HSE06": 0.3, "DD-r²SCAN": 0.3, "HISS": 0.31, "r²SCAN": 0.29}, "states": [{"charge": 0, "net_spin_μB": 1, "structure_in_HSE06": "One B lies on a 4-fold site of C, with 3 C at 1.56 to 1.57 Å and 1 O at 1.58 Å. One O lies on a 4-fold site of C, with 2 C at 1.48 Å and 1 B at 1.58 Å. Those two atoms are 1.58 Å apart.", "relaxation_energy_eV": {"DD-r²SCAN": 1.17, "HISS": 1.46, "r²SCAN": 0.88}, "phonon_energy_meV": {"HSE06": 98, "DD-r²SCAN": 97, "HISS": 103, "r²SCAN": 91}, "Huang_Rhys_factor": {"HSE06": 12.0, "DD-r²SCAN": 12.0, "HISS": 14.0, "r²SCAN": 9.7}}, {"charge": -1, "net_spin_μB": 0, "structure_in_HSE06": "One B lies on a 4-fold site of C, with 1 O at 1.47 Å and 3 C at 1.57 to 1.61 Å. One O lies 0.32 Å from a 4-fold site of C, with 1 C at 1.37 Å and 1 B at 1.47 Å. Those two atoms are 1.47 Å apart.", "relaxation_energy_eV": {"HSE06": 0.46, "DD-r²SCAN": 0.73, "HISS": 0.66, "r²SCAN": 0.6}, "phonon_energy_meV": {"HSE06": 78, "DD-r²SCAN": 80, "HISS": 81, "r²SCAN": 78}, "Huang_Rhys_factor": {"HSE06": 5.9, "DD-r²SCAN": 9.1, "HISS": 8.2, "r²SCAN": 7.7}}], "electron_capture": {"reaction": "B_C–O_C(0) + e⁻ → B_C–O_C(-1)", "centre": "neutral", "energy_released_eV": {"HSE06": 1.79, "DD-r²SCAN": 2.1, "HISS": 2.13, "r²SCAN": 1.53}, "barrier_rests_on_an_extended_curve_in": "HSE06, DD-r²SCAN, HISS and r²SCAN", "barrier_on_the_curves_eV": {"HSE06": "0.0 to 0.2, by where the extension begins", "DD-r²SCAN": 0.03, "HISS": "0.0 to 0.2, by where the extension begins", "r²SCAN": "0.0 to 0.3, by where the extension begins"}, "emitted_light_eV": {"HSE06": 1.32, "DD-r²SCAN": 1.37, "HISS": 1.47, "r²SCAN": 0.93}, "absorbed_light_that_frees_the_carrier_eV": {"HSE06": 2.92, "DD-r²SCAN": 3.27, "HISS": 3.59, "r²SCAN": 2.42}, "no_cross_section": "No usable electron–phonon coupling was obtained."}, "hole_capture": {"reaction": "B_C–O_C(-1) + h⁺ → B_C–O_C(0)", "centre": "attractive", "energy_released_eV": {"HSE06": 3.51, "DD-r²SCAN": 3.48, "HISS": 3.89, "r²SCAN": 2.83}, "barrier_on_the_curves_eV": {"HSE06": "not found, as the level stops moving", "DD-r²SCAN": "not found, as the level stops moving", "HISS": "not found, as the level stops moving", "r²SCAN": "not found, as the level stops moving"}, "emitted_light_eV": {"HSE06": 2.38, "DD-r²SCAN": 2.32, "HISS": 2.43, "r²SCAN": 1.94}, "its_width_at_0_K_eV": {"HSE06": 0.22, "HISS": 0.45, "r²SCAN": 0.21}, "absorbed_light_that_frees_the_carrier_eV": {"HSE06": 3.97, "DD-r²SCAN": 4.21, "HISS": 4.55, "r²SCAN": 3.43}, "no_cross_section": "No usable electron–phonon coupling was obtained."}, "agreement_between_methods": {"the_level_lies": {"in the gap's upper half": "HSE06, DD-r²SCAN, HISS and r²SCAN"}, "the_electron's_capture_is": {"inverted": "HSE06, DD-r²SCAN, HISS and r²SCAN"}, "the_hole's_capture_is": {"inverted": "HSE06, DD-r²SCAN, HISS and r²SCAN"}, "range_of_λ_among_the_hybrids_as_percent_of_its_mean": 28}, "atoms_in_HSE06": {"orbital_that_takes_the_carrier": "By Löwdin's projections at x = 0.5 and one k-point, which can make like atoms differ, it has 45% on C1 (mostly p), 18% on O1 (mostly p) and 7% on C6 (mostly p), and 5% on the half of the atoms that is furthest from the defect.", "bonds_and_near_distances_that_change_most_Å_from_0_to_-1": ["C1–O1 1.480 → 2.008", "B1–O1 1.584 → 1.469", "C2–O1 1.480 → 1.365", "C1–C9 1.554 → 1.476", "C1–C7 1.534 → 1.478", "C8–C10 1.558 → 1.525"], "columns": "atom | place at x = 0, in Å from the defect's middle | move to x = 1, in Å | moments at x = 0 and 1, in μB", "nearest_atoms": ["B1 | 0.41 -0.55 0.41 | 0.02 0.01 -0.06 | 0.01 0.00", "O1 | -0.41 0.55 -0.41 | 0.18 -0.15 -0.18 | 0.10 0.00", "C1 | -1.40 1.29 0.40 | -0.18 0.08 0.13 | 0.01 0.49", "C2 | 0.40 1.29 -1.40 | 0.06 -0.05 -0.03 | 0.01 0.00", "C3 | 1.30 0.37 1.30 | 0.00 0.00 -0.01 | 0.00 0.00", "C4 | 1.26 -1.45 -0.56 | 0.04 -0.03 0.00 | 0.00 0.00", "C5 | -0.56 -1.45 1.26 | 0.00 0.02 -0.02 | 0.00 0.00", "C6 | -1.58 -0.73 -1.58 | 0.01 0.02 0.02 | 0.53 -0.49", "C7 | -2.29 2.12 -0.53 | -0.03 0.01 0.03 | 0.00 0.03", "C8 | 1.24 0.33 -2.28 | 0.05 0.01 -0.04 | 0.00 0.00", "C9 | -2.28 0.33 1.24 | -0.04 0.02 0.03 | 0.00 0.03", "C10 | 2.14 1.23 -3.19 | 0.03 -0.01 -0.02 | 0.00 0.00"]}, "curves_in_HSE06": {"columns": "x | Q in u½Å | the cell's energy in eV above its own minimum, of B_C–O_C(0) | of B_C–O_C(-1). Brackets mark a point that the curve leaves out, as one charge's electrons are changing their state there or before it, and a dash one that wasn't obtained.", "points": ["-0.66 | -1.06 | 2.673 | (2.883)", "-0.53 | -0.85 | 1.458 | (1.735)", "-0.38 | -0.61 | 0.635 | (0.977)", "-0.27 | -0.43 | 0.274 | (0.660)", "0.00 | 0.00 | 0.000 | (0.461)", "0.25 | 0.40 | 0.139 | (0.603)", "0.50 | 0.81 | 0.443 | 0.468", "0.75 | 1.21 | 0.809 | 0.122", "1.00 | 1.61 | 1.135 | 0.000", "1.27 | 2.04 | 1.359 | 0.130", "1.58 | 2.54 | 1.840 | 0.581", "1.91 | 3.08 | 2.701 | 1.381", "2.28 | 3.67 | 4.000 | 2.583"]}, "host_crystal": {"primitive_cell_Å": ["0.0000 1.7799 -1.7799", "-1.7799 -1.7799 0.0000", "0.0000 1.7799 1.7799"], "supercell_matrix": [[-3, 0, 3], [-3, 0, -3], [-3, -6, -3]], "nearest_image_Å": 10.7, "means_over_directions_in_r²SCAN": {"optical_permittivity": 5.78, "static_permittivity": 5.78}, "masses_of_one_band_and_valley_in_HSE06": {"electron": {"density_of_states": 0.48, "harmonic_mean": 0.37}, "hole": {"density_of_states": 0.61, "harmonic_mean": 0.33}}}, "notes_on_the_results": {"notes_with_values_in_HSE06_unless_they_name_another_method": ["In the search for starts B_C–O_C(-1) had another spin within 0.1 eV, so its spin is undecided.", "In r²SCAN the search's lowest B_C–O_C(-1) had a net spin of 2 μB, but that method's values here are at HSE06's spin.", "B_C–O_C(-1) has opposed moments, and may be a broken-symmetry stand-in for its true spin state.", "When the lowest B_C–O_C(0) was given an electron, it relaxed to a state 0.26 eV above the lowest B_C–O_C(-1).", "In HSE06, DD-r²SCAN, HISS and r²SCAN the level stops moving along the line before it reaches the valence band. An excited state, which an extended curve may follow, or other motions could still take it there, so this doesn't show that holes are captured slowly.", "In HSE06, DD-r²SCAN, HISS and r²SCAN the carrier changes its orbital on the defect between the minima. The curves keep to one orbital, so barriers beyond that change are less sure."]}, "run_times": ["HSE06 relaxation and search for lower electronic states in our DFT code, 4 runs (216 atoms): 31 to 54 s each on one H100.", "HSE06 in our DFT code: both charges' relaxations, the points of both curves, and the searches for lower electronic states (216 atoms): 339 s on one H100.", "HSE06 relaxation of the perfect supercell, and band edges in the primitive cell, in our DFT code (216 atoms): 13 s on one H100.", "HSE06 electron–phonon couplings with the band edges in our DFT code (216 atoms): 129 s on one H100.", "DD-r²SCAN in our DFT code: both charges' relaxations, the points of both curves, and the searches for lower electronic states (216 atoms): 389 s on one H100.", "DD-r²SCAN relaxation of the perfect supercell, and band edges in the primitive cell, in our DFT code (216 atoms): 15 s on one H100.", "HISS in our DFT code: both charges' relaxations, the points of both curves, and the searches for lower electronic states (216 atoms): 349 s on one H100.", "HISS relaxation of the perfect supercell, and band edges in the primitive cell, in our DFT code (216 atoms): 24 s on one H100.", "r²SCAN in our DFT code: both charges' relaxations, the points of both curves, and the searches for lower electronic states (216 atoms): 2,035 s on 32 vCPUs (AMD EPYC 9755).", "r²SCAN relaxation of the perfect supercell, and band edges in the primitive cell, in our DFT code (216 atoms): 38 s on 32 vCPUs (Intel Xeon)."]}